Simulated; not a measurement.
{"formula": "FePaSi2O8", "space_group": "I-4m2", "property": "effective masses", "method": {"name": "r²SCAN+U without spin–orbit coupling or phonons, as the bare bands' conductivity masses, averaged over each edge's carriers at 300 K", "program": "The DFT code and BoltzTraP2 26.3.1", "known_error": "We have no test on magnets or on bands as narrow as its electrons', whose masses depend strongly on the functional and the U, and whose real carriers often hop as small polarons."}, "notes": ["A carrier's mass is the harmonic mean over directions.", "The distance to the next band is the least at one k-point, among the states within 0.1 eV of the edge.", "The masses are averaged over magnetic domains.", "The moments are held in their order, which a real crystal may have lost at 300 K. Another order, even of nearly the same energy, can halve or double a heavy mass.", "These masses can depend strongly on the U, and with the same U two codes differed by a quarter in one of our tests. Real carriers in such a crystal may hop as small polarons, which are left out.", "In reality an actinide's 5f bands are much changed by spin–orbit coupling and by correlation, which are left out, so the figures for any edge that is made of them are only a rough guide.", "The remaining notes are on the crystal's structure and ground state.", "Few compounds of Pa have been made, so a missing competing phase is likelier than usual.", "In our tests on oxides, the gap in r²SCAN with a U missed measured ones by 0.5 eV on average, and was about as often too wide as too narrow.", "r²SCAN+U can choose the wrong magnetic order, or give one to a crystal that really has none."], "structure": {"cell": {"a": 6.664, "c": 6.132}, "sites": [["Fe", "2a", 0, 0, 0], ["Pa", "2c", 0, 0.5, 0.25], ["Si", "2b", 0, 0, 0.5], ["Si", "2d", 0, 0.5, 0.75], ["O", "8i", 0.181, 0, 0.6754], ["O", "8i", 0.3108, 0, 0.0784]], "relaxed_in": "r²SCAN+U (U = 2.5 eV on Fe)", "starting_structure": "a calculated one from the Alexandria database"}, "values": {"electron_mass_mₑ": 25, "electron_masses_by_direction_mₑ": {"in the ab plane": 37, "along c": 15}, "electron_density_of_states_mass_mₑ": 16, "effective_density_of_conduction_states_at_300_K_per_cm3": 1.6e+21, "distance_to_the_next_conduction_band_of_its_spin_eV": 0.01, "hole_mass_mₑ": 2.1, "hole_masses_by_direction_mₑ": {"in the ab plane": 1.8, "along c": 3.4}, "hole_density_of_states_mass_mₑ": 6.5, "effective_density_of_valence_states_at_300_K_per_cm3": 4.1e+20, "distance_to_the_next_valence_band_of_its_spin_eV": 0.0}, "ground_state": {"method": "r²SCAN+U", "program": "dft", "energy_above_hull_meV_per_atom": 110, "magnetic_order": "antiferromagnetic"}, "notes_on_the_results": {"notes": ["Two bands of one spin meet at the valence top, to within 5 meV.", "The magnetic cell is twice as large as the crystal's primitive cell. That folds the bands, so the next band can be the same one, brought from another wavevector."]}, "run_times": {"this_property": ["r²SCAN+U single point with band energies, 7 runs (24 atoms, 128 k-points, spin-polarised): from 41 s (bands at 1 k-point) to 4.3 min (bands at 320 k-points) on 16 vCPUs, summing to 17 min.", "BoltzTraP2, band interpolation and Boltzmann transport (24 atoms, 20 bands, 649 irreducible k-points): 29 s on 4 vCPUs (Intel Xeon).", "Together these used 4.7 vCPU-hours."]}}